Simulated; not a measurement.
{"formula": "Hf2(CN2)N2", "space_group": "P-3m1", "property": "quasiparticle band gap", "method": {"name": "G₀W₀ from r²SCAN, without phonons or spin–orbit coupling, but for the values that name the coupling", "program": "dft", "known_error": "In our tests on nine chalcogenides, nitrides and silicides of early transition metals, G₀W₀ from r²SCAN missed the measured gap by 0.15 eV on average, and was usually too wide."}, "notes": ["For the gap with spin–orbit coupling, each band edge is moved as the coupling moves it in r²SCAN.", "Excitons absorb light below this gap: by some tens of meV in a covalent semiconductor, by up to several tenths of an eV in an oxide, and by 1 to 4 eV where molecular ions or separate groups, such as NO₂⁻ or VO₄³⁻, hold them.", "The DFT code gives the quasiparticle levels, and our own scripts extrapolate them in plane waves and k-points and interpolate them onto a denser mesh of k-points.", "Coordinates of k are in the reciprocal axes of the conventional cell."], "structure": {"cell": {"a": 3.515, "c": 8.04}, "sites": [["Hf", "2d", "1/3", "2/3", 0.3358], ["C", "1a", 0, 0, 0], ["N", "2c", 0, 0, 0.1524], ["N", "2d", "1/3", "2/3", 0.6057]], "relaxed_in": "r²SCAN", "starting_structure": "a calculated one, made by putting other elements into a structure from the Materials Project or the Crystallography Open Database and relaxing it with the learned potential PET-OMat"}, "values": {"band_gap_eV": 3.75, "gap_type": "indirect", "valence_top_at": "near k = (0, 0.08, 0.02)", "conduction_bottom_at": "K", "least_direct_gap_eV": 4.05, "least_direct_gap_at": "K", "numerical_error_eV": 0.06, "quasiparticle_weight_at_valence_top": 0.78, "quasiparticle_weight_at_conduction_bottom": 0.81, "gap_between_the_same_states_in_r²SCAN_eV": 2.81, "gap_between_the_same_states_with_bare_exchange_eV": 10.3, "band_gap_with_spin_orbit_eV": 3.73, "least_direct_gap_with_spin_orbit_eV": 4.02}, "ground_state": {"method": "r²SCAN", "program": "dft", "energy_above_hull_meV_per_atom": 0, "band_gap_eV": 2.8, "band_gap_with_spin_orbit_eV": 2.79, "magnetic_order": "none"}, "notes_on_the_results": {"notes": ["On 108 k-points, with the screening and the empty bands cut off at 100 eV, G₀W₀'s gap is an unconverged 3.51 eV. Extrapolating the mesh, from 54 and 108 points, changes that by 0.00 eV. Extrapolating the basis, by runs with harder PAW files and cutoffs of up to 400 eV on a coarser mesh, and by a remainder that is fitted to higher cutoffs in small cells, changes it by +0.24 eV. An edge lies between the mesh's points, where the correction is interpolated. The numerical error is about ±0.06 eV, mostly from the basis.", "Spin–orbit coupling changes r²SCAN's gap by under 0.02 eV."]}, "run_times": {"this_property": ["G₀W₀@r²SCAN quasiparticle energies with their ground state, 5 runs (7 atoms): from 9 s (9 k-points, 233 bands, 100 eV screening cutoff) to 37 s (108 k-points, 233 bands, 100 eV screening cutoff) on 4 vCPUs (AMD EPYC), summing to 1.7 min.", "G₀W₀@r²SCAN quasiparticle energies with their ground state (7 atoms, 9 k-points, 1,601 bands, 400 eV screening cutoff): 21 s on 16 vCPUs (AMD EPYC).", "r²SCAN single point with band energies, 2 runs (7 atoms, 144 k-points): 5 s (bands at 22 k-points) and 5 s (bands at 2 k-points) on 4 vCPUs (AMD EPYC).", "r²SCAN+SOC single point with band energies (7 atoms, 144 k-points, with a search for the band edges over many further k-points): 10 s on 16 vCPUs (AMD EPYC).", "Together these used 16 vCPU-minutes."]}}